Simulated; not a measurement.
{"fragment": "Ru(CH3CH(CH2)CH3)Cl3", "formula": "RuC4H9Cl3", "abbreviations": {"CH3CH(CH2)CH3": "isobutyl, C4H9"}, "face": "RuAl(110)", "about": "Part of a network of reactions for the thermal atomic layer deposition of RuAl on itself. The slab was cut from the crystal at rev-vdW-DF2's lattice (a = 2.993 Å), and is 6.3 Å thick, with its lowest 50% of atoms held and Al and Ru outermost. In rev-vdW-DF2 its surface energy is 42% above that of the lowest face that was tried, (100), at chemical potentials midway between those of the film's equilibria with its two neighbouring solids. In rev-vdW-DF2's tests of this slab with Cl, CO and an adatom, a finer k-mesh than the energies' moved an energy of adsorption by up to 0.007 eV (0.4%), a wider cell (where the site was the same) by 0.01 eV (0.6%), and more held layers by 0.05 eV (2.7%), where the percentages are of those energies' mean size. The clean slab has no moment in rev-vdW-DF2, but r²SCAN+rVV10 has a magnetic state that is 1 meV an atom lower, which isn't used.", "method": "Plane-wave PAW DFT. rev-vdW-DF2 made the structures and vibrations, from starts that learned potentials proposed, and r²SCAN+rVV10, optB88-vdW and RPBE are single points on those structures. optB88-vdW is close kin to rev-vdW-DF2, so their agreement shows little, and RPBE has no dispersion, so it binds large fragments too weakly. A star marks what is adsorbed. Each fragment is alone in its cell on a clean face, where a film that grows is crowded and rough. Energies are electronic, with no zero-point energy unless they say so. The slab is Al32Ru32, with its lowest 32 atoms held, in a cell of 1.01 nm² by 25 Å, with a dipole correction. Its k-mesh is 2×2 shifted for structures and 3×3 for energies, which are extrapolated from a Gaussian smearing of 0.2 eV. Each energy had a search for lower electronic states. rev-vdW-DF2's also tested for a magnet, and the other methods have spin only where it found one. Free molecules and solids were relaxed in rev-vdW-DF2 too, in cells and meshes of their own, and each method has one cutoff for them and the slab. Atoms count as bonded within 1.22 times the sum of their covalent radii plus 0.1 Å, and hollows of different stacking aren't told apart. Wavenumbers are with the slab held still, so by the reduced mass the stretch of a bond to one of its atoms is too low, by up to about half where that atom is much the lighter.", "search": "The learned potential PET-MAD relaxed 112 starts, which were made by docking it at random sites. It then tried 96 changes to the lowest. Another learned potential relaxed 144 more starts. DFT relaxed 5 of the proposed structures.", "known_errors": ["Against 9 binding energies of H, O and small molecules on Ru, Rh and Ir, derived from measurements, the mean absolute error was 0.33 eV (29% of the mean size) in rev-vdW-DF2, 0.49 (43%) in r²SCAN+rVV10, 0.33 (29%) in optB88-vdW and 0.29 (25%) in RPBE. In rev-vdW-DF2, all of them were too strong. RPBE's error is mostly that of NH₃ and two alkanes, which it binds too weakly or not at all. In rev-vdW-DF2, 7 differences between them of over 0.2 eV (0.61 on average) were 25% off, and 100% had the right sign. So rev-vdW-DF2 missed our pass mark (0.2 eV and 25%, with differences under 50% off and 85% right in sign). Trends between faces are barely tested. No measured case had a halogen, a precursor or a large ligand, or was on Mo or a compound.", "In all 26 whole reactions that were checked against tabulated enthalpies (of metal halides, carbonyls and RuO₄), all four methods put the way from the gaseous precursor to the film too far uphill, by a mean 1.6 to 1.9 eV a molecule (47% to 57% of the mean size). Their spread doesn't show this error, and how it's shared among the steps is unknown.", "A random 75 early fragments were searched again, about three times as hard and from another seed. In rev-vdW-DF2 that found a state over 0.1 eV lower (3% of a mean formation energy) in 6 of them, by at most 0.8 eV. The larger ones among them had had about 50 to 65 starts on PET-MAD, where later ones have 112."], "first_starts_that_became_something_else_on_PET-MAD": {"Ru(CH3CH(CH2)CH3)Cl2* + Cl*": 6, "Ru(CH3CH(CH2)CH3)Cl* + 2 Cl*": 3}, "formation_energy_eV": {"reaction": "Ru(solid) + 4 CH4(g) + 3 HCl(g) → Ru(CH3CH(CH2)CH3)Cl3* + 5 H2(g)", "rev-vdW-DF2": -0.84, "r²SCAN+rVV10": -1.04, "optB88-vdW": -1.03, "RPBE": 1.91, "range": "2.95 eV, 245% of their mean size (0.20 eV without RPBE)", "signs": "differ, but only by RPBE's"}, "in_rev-vdW-DF2": {"bonded": "Ru to 1 Al and 2 Ru; C to 1 Ru; H to 1 Ru; Cl to 1 Ru (×3)", "bonds_to_the_slab_Å": {"Ru1–Al(s)": [2.32], "Ru1–Ru(s)": [2.84, 3.05], "C2–Ru(s)": [2.34], "H3–Ru(s)": [1.76], "Cl15–Ru(s)": [2.41], "Cl16–Ru(s)": [2.41], "Cl17–Ru(s)": [2.37]}, "own_bonds_Å": {"Ru1–C2": 2.1, "C2–H3": 1.23, "C2–C5": 1.54, "C5–C7": 1.53, "C5–C11": 1.53, "Ru1–Cl15": 2.48, "Ru1–Cl16": 2.39, "Ru1–Cl17": 2.36}, "bader_charge_e": -1.42, "bader_charges_e": {"Ru1": 0.19, "C2": -0.25, "C5": 0.08, "C7": 0.01, "C11": 0.02, "Cl15": -0.49, "Cl16": -0.47, "Cl17": -0.44}, "work_function_eV": {"clean": 4.91, "with_it": 4.8}, "d_band_centre_of_the_bonded_atoms_when_clean_eV": -0.83, "largest_move_of_a_slab_atom_Å": 0.32, "wavenumbers_cm-1": "46 50 69 102 113 127 143 163 168 199 207 224 225 228 235 240 256 271 290 330 403 430 590 630 809 873 906 939 972 1075 1094 1132 1212 1283 1295 1313 1343 1359 1417 1439 1445 1631 1719 2640 2890 2923 2934 2949 2999 3007 3014", "poses_and_their_eV_above_it_on_the_structures_mesh": [["Ru to 1 Al and 2 Ru; C to 1 Ru; H to 1 Ru; Cl to 1 Ru (×3)", 0.0], ["Ru to 1 Al and 2 Ru; C to 1 Ru; H to 1 Ru; Cl to 1 Ru (×3)", 0.09], ["Ru to 2 Al and 2 Ru; C to 1 Ru; H to 1 Ru (×2); Cl to 1 Al and 2 Ru; Cl to 1 Ru; Cl to 2 Ru", 0.3]], "structure_Å": "Ru1 0.00 0.00 1.97; C2 -2.01 -0.29 2.50; H3 -2.97 -0.05 1.76; H4 -2.21 0.58 3.16; C5 -2.42 -1.57 3.25; H6 -1.90 -2.43 2.81; C7 -3.92 -1.87 3.14; H8 -4.21 -2.12 2.08; H9 -4.55 -1.01 3.44; H10 -4.20 -2.74 3.75; C11 -2.01 -1.46 4.72; H12 -2.22 -2.39 5.26; H13 -2.56 -0.65 5.22; H14 -0.94 -1.24 4.82; Cl15 2.40 0.43 2.43; Cl16 0.62 -2.25 2.46; Cl17 -0.34 2.27 2.54; Al(s) 0.37 0.00 -0.32; Ru(s) -0.48 2.42 0.17; Ru(s) -2.20 -0.09 0.18; Ru(s) 2.95 0.05 0.11; Ru(s) 1.15 -2.46 0.12"}, "run_times": ["a search for a fragment's poses with the learned potential PET-MAD (81 atoms): 617 s on 16 vCPUs (AMD EPYC).", "relaxations with a learned potential, and not DFT (81 atoms): 26 s on one shared H100.", "rev-vdW-DF2 relaxation of a slab, 6 runs (64 to 81 atoms): 22 to 401 s each on 16 vCPUs (AMD EPYC, Intel Xeon).", "rev-vdW-DF2 single point on a slab, with a search for lower electronic states, 3 runs (64 to 81 atoms): 15 to 615 s each on 16 vCPUs (AMD EPYC, Intel Xeon).", "r²SCAN+rVV10 single point on a slab, with a search for lower electronic states, 2 runs (64 to 81 atoms): 202 to 399 s each on 16 vCPUs (Intel Xeon).", "optB88-vdW single point on a slab, with a search for lower electronic states, 2 runs (64 to 81 atoms): 29 to 58 s each on 16 vCPUs (AMD EPYC, Intel Xeon).", "RPBE single point on a slab, with a search for lower electronic states, 2 runs (64 to 81 atoms): 24 to 39 s each on 16 vCPUs (AMD EPYC).", "rev-vdW-DF2 force constants of an adsorbate by finite differences in the DFT code, 3 runs (81 atoms): 429 to 723 s each on 16 vCPUs (AMD EPYC, Intel Xeon)."]}